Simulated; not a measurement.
{"formula": "C10H12F6FeN4O6S2", "space_group": "P-1", "property": "refractive index and optical absorption", "method": {"name": "r²SCAN+rVV10 by independent particles, moved to HSE06's gap, without excitons, local fields, phonons or spin–orbit coupling", "program": "dft", "known_error": "We have no test on magnets, and in our tests on 54 other crystals with direct gaps over 1.2 eV, it missed the refractive index measured below the gap by 3% on average."}, "notes": ["The onsets share the error of HSE06's gap. In our tests on 44 magnetic insulators of 3d metals, HSE06 missed the measured gap, mostly an edge of absorption, by 0.7 eV on average, and was usually too wide.", "Coordinates of k are in the reciprocal axes of the conventional cell.", "The remaining notes are on the crystal's structure and ground state.", "Without a U, the gap in r²SCAN+rVV10 of a compound with moments on an open d shell can be several times too narrow.", "r²SCAN+rVV10 can choose the wrong magnetic order, or give one to a crystal that really has none."], "caution": "Some of these results are doubtful; see the notes after them.", "structure": {"cell": {"a": 6.412, "b": 8.257, "c": 8.843, "alpha": 87.36, "beta": 86.99, "gamma": 80.93}, "sites": [["Fe", "1a", 0, 0, 0], ["C", "2i", 0.1085, 0.7345, 0.4396], ["C", "2i", 0.1809, 0.3338, 0.9257], ["C", "2i", 0.2191, 0.4853, 0.8515], ["C", "2i", 0.4117, 0.8439, 0.7937], ["C", "2i", 0.4114, 0.2151, 0.3066], ["O", "2i", 0.1446, 0.9274, 0.2031], ["O", "2i", 0.2769, 0.6333, 0.1809], ["O", "2i", 0.467, 0.8065, 0.3256], ["N", "2i", 0.1436, 0.2144, 0.9863], ["N", "2i", 0.2677, 0.8874, 0.8731], ["H", "2i", 0.0715, 0.5485, 0.8064], ["H", "2i", 0.2728, 0.5626, 0.9336], ["H", "2i", 0.2798, 0.1509, 0.2862], ["H", "2i", 0.3378, 0.4592, 0.7596], ["H", "2i", 0.3646, 0.3471, 0.2857], ["H", "2i", 0.4557, 0.1913, 0.4241], ["S", "2i", 0.2701, 0.778, 0.2683], ["F", "2i", 0.0908, 0.2699, 0.5938], ["F", "2i", 0.1085, 0.8468, 0.5434], ["F", "2i", 0.1893, 0.5877, 0.5012]], "relaxed_in": "r²SCAN+rVV10", "starting_structure": "a measured one from the Crystallography Open Database"}, "values": {"refractive_index_at_long_wavelengths": 1.52, "electronic_permittivity": 2.32, "refractive_index_at_589_nm": 1.53, "refractive_index_at_589_nm_by_polarisation": {"at 35° from c": 1.47, "at 41° from b": 1.55, "at 50° from a": 1.57}, "birefringence_at_long_wavelengths": 0.094, "birefringence_at_589_nm": 0.1, "abbe_number": 65, "onset_of_direct_absorption_at_1_per_μm_eV": 5.99, "onset_above_band_gap_eV": 2.15, "onset_of_direct_absorption_at_10_per_μm_eV": 6.03, "direct_absorption_at_589_nm_per_μm": 0, "efficiency_of_an_ideal_solar_cell_0.5_μm_thick_by_direct_absorption_percent": 0.0}, "ground_state": {"method": "r²SCAN+rVV10", "program": "dft", "energy_above_hull_meV_per_atom": 330, "magnetic_order": "ferromagnetic", "kind_of_order_is_decided_in_this_method": false}, "notes_on_the_results": {"notes": ["Every transition is moved up by 2.55 eV, which makes the least direct gap 3.85 eV, as in HSE06. That is also its band gap, to within 0.02 eV.", "The transition across r²SCAN+rVV10's least direct gap, at the zone-boundary point k = (0, 0.5, 0), is forbidden or nearly so: its Kane energy 2|p|²/m is under 0.01 eV. No transition at that point up to 3.0 eV higher has a mean Kane energy of 1 eV.", "Direct absorption that is under 1 per μm, but can still matter in a thick piece, begins at the least direct gap of 3.85 eV.", "Some polarisation reaches 1 per μm at 5.98 eV, and at 6.68 eV all of them do, a spread of 0.70 eV. The first polarisation lies at 20° from b and the last at 39° from c, 85° apart. In between, the strongest absorption falls back to 0.03 per μm, at 6.32 eV.", "Up to 11 eV, the mean ε₂, smoothed by 0.1 eV, has peaks of 0.59 at 6.1 eV, 0.71 at 6.5 eV, 0.86 at 8.3 eV and 0.46 at 8.7 eV.", "The shift exceeds the gap that it corrects, so the strength of the absorption near the edge is uncertain. Where that absorption is strong, the index is uncertain too, even at long wavelengths. In a magnet one shift for all transitions is crude, and those within an ion's own shell, which colour many such crystals, are missing.", "The remaining notes are on the crystal's structure and ground state.", "Its volume ends 8% smaller than in the measured structure from which it began. The calculation leaves out thermal and zero-point expansion.", "The magnetic order is undecided, since the lowest states are too close to rank with confidence."]}, "run_times": {"this_property": ["HSE06 single point with band energies (41 atoms, 20 k-points, bands at 6 k-points, spin-polarised): 63 s on 16 vCPUs (AMD EPYC).", "r²SCAN+rVV10 single point with independent-particle optics (41 atoms, 96 k-points, 203 bands, k·p interpolation between the k-points, spin-polarised): 2.5 min on 16 vCPUs (AMD EPYC).", "r²SCAN+rVV10 single point with independent-particle optics (41 atoms, 96 k-points, 1 k-point for the optics, 56 empty bands, spin-polarised): 2.1 min on 16 vCPUs (AMD EPYC).", "Together these used 91 vCPU-minutes."]}}